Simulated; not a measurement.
{"subject": "a clean grain boundary", "material": "Al (fcc)", "boundary": "Σ5 (110)/(7-10)[001] asymmetric tilt boundary", "method": "Plane-wave PAW DFT in our DFT code, at 0 K, without vibrations or spin–orbit coupling. The cell is a periodic bicrystal of 106 atoms, with two equivalent boundaries about 15 Å apart. r²SCAN relaxed its atoms (to 0.01 eV/Å, from a shaken start in place of the program's test for saddles) and its third vector, with the other two held at r²SCAN's bulk lattice. The boundary's energy is the bicrystal's excess over the perfect crystal, on the same k-points in the plane. The work of separation is the energy to part one boundary into two faces in the same repeat, so it has no plastic work and no larger reconstruction. The faces are as the cut leaves them, and may keep part of the boundary. r²SCAN relaxed the faces on a coarser mesh, and their energy is on the bicrystal's. The values in PBEsol and RPBE are single points on r²SCAN's structures, scaled evenly to each method's own bulk volume. The bicrystal's mesh has 288 k-points, a Gaussian smearing of 0.15 eV is extrapolated to none, and the smooth cutoff's middle is 450 eV in r²SCAN, 450 eV in PBEsol and 450 eV in RPBE. The search for lower electronic states was on for these energies.", "search": "Potentials only proposed the structures. 1,329 trials, many with annealing, varied the grains' slide and the boundary's number of atoms, in repeats of up to 2 coincidence cells. Most ran on the learned potential NEP89, and the learned potential PET-MAD ranked the best. The first two searches, which were independent, ended on the same energy. r²SCAN relaxed 5 candidates, and this is the lowest that ended soundly, or the simplest within 0.003 J/m² plus 0.7% of it. The cut is the weakest that the potential found among 65 flat and wavy ones, with the two weakest compared in r²SCAN.", "lab_check": "This sort missed its lab check, of clean boundaries in metals. The median of three of our higher-energy boundaries stood for a polycrystal. The energies were measured hot, and ours are at 0 K. Works of separation are unchecked.", "our_tests": "These are of samples from all our crystals. Of 62 boundaries searched again, about three times as long and from other seeds, 4 fell by 3 to 5% in energy and no other by over 1%. In 30, grains 1.7 times as thick changed the energy by 1.3% on average (at most 6.5%), and the excess volume by 0.03 Å (10% of its mean). Relaxing 13 again, with no symmetry and the program's own tolerances and test for saddles, left 12 within 0.5%, while one grain of the other transformed. On six, VASP's r²SCAN was within 3% of our DFT code's in the work of separation, and in the energy within 4%, or 0.003 J/m² for a twin of 0.02.", "geometry": {"disorientation_deg": 36.9, "lower_grain's_directions": {"x": "[001]", "y": "[1-10]"}, "r²SCAN_lattice_constants_A": [3.995, 3.995, 3.995], "in_series": ["the misorientation of the (310) twin, on other planes through [001], at 26.6° (the plane's inclination to (310))"]}, "boundary_energy_J_m2": {"r²SCAN": 0.696, "PBEsol": 0.599, "RPBE": 0.526}, "work_of_separation_J_m2": {"r²SCAN": 1.6, "PBEsol": 1.76, "RPBE": 1.33}, "agreement": "The methods agree on the sign of the boundary's energy, and span 24% of r²SCAN's value. The methods agree on the sign of the work of separation, and span 27% of r²SCAN's value.", "r²SCAN_plain_faces": {"about": "r²SCAN relaxed the perfect crystal's slab, 14 Å thick or more and in its smallest repeat, at the flat cut on this plane that the potential found weakest. Where the grains' planes differ, it's the mean of their two slabs. The work to those faces is the work of that cleaving less the boundary's energy.", "work_of_cleaving_the_perfect_crystal_J_m2": 2.24, "work_of_separation_to_those_faces_J_m2": 1.54}, "r²SCAN_form": {"about": "A bond joins atoms within 3.41 Å. An atom is disturbed if its nearest shells, of twelve or more atoms, lie, as a root mean square, over a tenth of the shortest bond from their places in either grain. A hole's radius is the distance from its middle to the nearest nucleus. Counts are for one boundary.", "excess_volume_A3_per_A2": 0.48, "repeat_in_coincidence_cells": 1, "repeat's_area_A2": 56.4, "the_boundary's_plane_is": "no mirror or glide plane", "disturbed_atoms_per_nm2": 28.4, "net_bonds_missing_per_nm2": 16.0, "bonds_cut_in_separation_per_nm2": 39.0, "shortest_distances_A": {"bicrystal": {"Al–Al": 2.54}, "bulk": {"Al–Al": 2.82}}, "roomiest_hole's_radius_A": {"bicrystal": 2.32, "bulk": 2.0}}, "r²SCAN_sites": {"about": "The 12 most disturbed of the boundary's unlike sites, and then the bulk's.", "columns": ["element", "height_over_the_boundary_A", "in_each_repeat", "bonds", "shortest_bond_A", "mean_bond_A", "voronoi_volume_A3"], "rows": [["Al", -1.29, 1, 11, 2.74, 2.87, 17.5], ["Al", 0.1, 1, 12, 2.77, 2.96, 18.8], ["Al", 0.56, 1, 14, 2.91, 3.11, 20.3], ["Al", -0.19, 1, 10, 2.56, 2.77, 16.1], ["Al", 1.05, 1, 10, 2.59, 2.82, 17.1], ["Al", -1.61, 1, 10, 2.54, 2.77, 16.3], ["Al", -1.41, 1, 10, 2.59, 2.82, 17.6], ["Al", 0.7, 1, 10, 2.54, 2.78, 16.7], ["Al", 2.07, 1, 10, 2.56, 2.76, 16.4], ["Al", 1.51, 1, 11, 2.76, 2.86, 17.5], ["Al", 0.71, 1, 10, 2.8, 2.84, 18.5], ["Al", -1.38, 1, 11, 2.75, 2.86, 17.7], ["Al", "bulk", null, 12, 2.82, 2.82, 15.9]]}, "r²SCAN_other_forms": [{"repeat_in_coincidence_cells": 2, "boundary_energy_J_m2": 0.694, "excess_volume_A3_per_A2": 0.47}, {"repeat_in_coincidence_cells": 2, "boundary_energy_J_m2": 0.704, "excess_volume_A3_per_A2": 0.44}], "r²SCAN_structure": {"about": "The relaxed bicrystal, in Cartesian Å. One boundary lies at z = 15.45, and the other at about -2.", "cell": [[3.995, 0.0, 0.0], [0.0, 14.123, 0.0], [0.0, -5.518, 30.904]], "atoms": ["Al 2.00 5.60 0.10", "Al 0.00 9.89 1.24", "Al 0.00 12.71 1.24", "Al 0.00 7.10 1.30", "Al 0.00 4.22 1.34", "Al 0.00 1.40 1.36", "Al 2.00 8.49 2.70", "Al 2.00 11.31 2.71", "Al 2.00 0.00 2.72", "Al 2.00 2.82 2.74", "Al 2.00 5.66 2.80", "Al 0.00 9.89 4.11", "Al 0.00 12.71 4.11", "Al 0.00 7.08 4.14", "Al 0.00 1.41 4.15", "Al 0.00 4.23 4.16", "Al 2.00 11.30 5.53", "Al 2.00 8.48 5.53", "Al 2.00 0.00 5.56", "Al 2.00 2.82 5.58", "Al 2.00 5.65 5.58", "Al 0.00 9.89 6.95", "Al 0.00 12.71 6.96", "Al 0.00 7.06 6.97", "Al 0.00 1.41 6.99", "Al 0.00 4.23 7.00", "Al 2.00 8.47 8.36", "Al 2.00 11.30 8.37", "Al 2.00 0.00 8.39", "Al 2.00 5.64 8.41", "Al 2.00 2.82 8.41", "Al 0.00 9.89 9.78", "Al 0.00 -1.41 9.79", "Al 0.00 7.05 9.81", "Al 0.00 1.41 9.83", "Al 0.00 4.23 9.84", "Al 2.00 8.47 11.14", "Al 2.00 11.30 11.21", "Al 2.00 0.00 11.23", "Al 2.00 2.82 11.23", "Al 2.00 5.64 11.25", "Al 0.00 -1.40 12.59", "Al 0.00 9.90 12.60", "Al 0.00 7.02 12.64", "Al 0.00 1.41 12.70", "Al 0.00 4.23 12.71", "Al 2.00 8.52 13.84", "Al 2.00 2.76 14.04", "Al 2.00 11.26 14.07", "Al 2.00 0.06 14.13", "Al 2.00 5.58 14.16", "Al 0.00 -1.36 15.26", "Al 0.00 9.64 15.55", "Al 0.00 1.48 16.01", "Al 2.00 7.46 16.16", "Al 0.00 5.49 16.16", "Al 2.00 3.54 16.51", "Al 2.00 -0.50 16.96", "Al 0.00 -2.54 17.52", "Al 2.00 9.70 17.67", "Al 0.00 7.71 17.97", "Al 2.00 5.71 18.25", "Al 0.00 3.72 18.39", "Al 2.00 1.75 18.57", "Al 0.00 -0.16 18.94", "Al 2.00 -2.17 19.35", "Al 0.00 9.93 19.70", "Al 2.00 7.97 19.94", "Al 0.00 5.98 20.20", "Al 2.00 4.00 20.42", "Al 0.00 2.05 20.64", "Al 2.00 0.10 20.95", "Al 0.00 -1.89 21.29", "Al 2.00 10.23 21.62", "Al 0.00 8.23 21.92", "Al 2.00 6.27 22.19", "Al 0.00 4.30 22.42", "Al 2.00 2.34 22.66", "Al 0.00 0.38 22.93", "Al 2.00 -1.62 23.23", "Al 0.00 -3.63 23.56", "Al 2.00 8.51 23.90", "Al 0.00 6.55 24.21", "Al 2.00 4.60 24.43", "Al 0.00 2.62 24.65", "Al 2.00 0.64 24.91", "Al 0.00 -1.32 25.15", "Al 2.00 -3.35 25.50", "Al 0.00 8.77 25.90", "Al 2.00 6.86 26.28", "Al 0.00 4.89 26.46", "Al 2.00 2.89 26.60", "Al 0.00 0.89 26.88", "Al 2.00 -1.10 27.18", "Al 0.00 -2.98 27.33", "Al 2.00 9.10 27.89", "Al 2.00 5.07 28.34", "Al 0.00 3.11 28.69", "Al 2.00 1.15 28.69", "Al 0.00 7.13 28.84", "Al 0.00 -1.03 29.29", "Al 0.00 -4.16 29.59", "Al 2.00 3.03 30.69", "Al 2.00 8.55 30.72", "Al 2.00 -2.66 30.78", "Al 2.00 5.84 30.81"]}, "run_times": ["search for the boundary's low forms, on the learned potential NEP89 (in LAMMPS) and the learned potential PET-MAD, 2 runs: 469 to 1,141 s each on 16 vCPUs (AMD EPYC).", "r²SCAN relaxation of the bulk, in our DFT code (1 atoms): 8 s on 16 vCPUs (AMD EPYC).", "r²SCAN relaxation of one form of the boundary, with single points of it and of the perfect crystal, in our DFT code, 3 runs (102 to 106 atoms): 288 to 1,381 s each on 16 vCPUs (AMD EPYC, AMD EPYC 9755, Intel Xeon).", "r²SCAN relaxation of one form of the boundary, with single points of it and of the perfect crystal, in our DFT code, 2 runs (198 to 210 atoms): 305 to 499 s each on 32 vCPUs (AMD EPYC 9755).", "r²SCAN single points of the bicrystal and the perfect crystal, in our DFT code, 3 runs (106 to 210 atoms): 570 to 1,110 s each on 32 vCPUs (AMD EPYC 9755, Intel Xeon).", "search for the weakest cut, on the learned potential PET-MAD (106 atoms): 228 s on 16 vCPUs (AMD EPYC).", "r²SCAN relaxation and single point of the cleaved cell, in our DFT code, 2 runs (106 atoms): 480 to 529 s each on 32 vCPUs (AMD EPYC 9755, Intel Xeon).", "PBEsol relaxation of the bulk, in our DFT code (1 atoms): 8 s on 16 vCPUs (AMD EPYC).", "PBEsol single points of the bicrystal and the perfect crystal, in our DFT code, in which at least one calculation stopped for want of memory: 506 s on 16 vCPUs (Intel Xeon).", "PBEsol single points of the bicrystal and the perfect crystal, in our DFT code (106 atoms): 430 s on 32 vCPUs (Intel Xeon).", "PBEsol single point of the cleaved cell, in our DFT code (106 atoms): 271 s on 32 vCPUs (Intel Xeon).", "RPBE relaxation of the bulk, in our DFT code (1 atoms): 9 s on 16 vCPUs (AMD EPYC).", "RPBE single points of the bicrystal and the perfect crystal, in our DFT code, in which at least one calculation stopped for want of memory (106 atoms): 694 s on 16 vCPUs (AMD EPYC).", "RPBE single points of the bicrystal and the perfect crystal, in our DFT code (106 atoms): 671 s on 32 vCPUs (Intel Xeon).", "RPBE single point of the cleaved cell, in our DFT code (106 atoms): 303 s on 32 vCPUs (AMD EPYC 9755).", "search for the perfect crystal's weakest flat cut, on the learned potential PET-MAD (10 atoms): 19 s on 8 vCPUs (Intel Xeon).", "r²SCAN relaxation and single point of the cleaved cell, in our DFT code (10 atoms): 91 s on 8 vCPUs (Intel Xeon).", "r²SCAN relaxation and single point of the cleaved cell, in our DFT code (50 atoms): 200 s on 16 vCPUs (Intel Xeon)."]}